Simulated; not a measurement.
{"formula": "Ca5Ag12Zn2", "space_group": "C2/m", "property": "electric field gradients and quadrupole couplings", "method": {"name": "r²SCAN", "program": "dft", "known_error": "In our tests on 74 crystals, 83 quadrupole couplings of various elements lay typically 10% from the measured ones, and within 25% four times in five, though small ones can be far off."}, "notes": ["The gradients are for atoms at rest. Vzz is the tensor's principal value of largest size. A coupling is the size of eQVzz/h, for the isotope's tabulated quadrupole moment Q (Stone, IAEA, INDC(NDS)-0833, 2021). A site's number counts its element's sites in the structure's order."], "caution": "Some of these results are doubtful; see the notes after them.", "structure": {"cell": {"a": 15.512, "b": 7.511, "c": 6.956, "beta": 93.07}, "sites": [["Ca", "2a", 0, 0, 0], ["Ca", "4i", 0.2426, 0, 0.9342], ["Ca", "4i", 0.3047, 0, 0.4575], ["Ag", "4i", 0.0934, 0, 0.5931], ["Ag", "4i", 0.4454, 0, 0.8147], ["Ag", "8j", 0.1015, 0.3025, 0.8466], ["Ag", "8j", 0.1406, 0.1863, 0.2579], ["Zn", "4h", 0, 0.3062, 0.5]], "relaxed_in": "r²SCAN", "starting_structure": "a calculated one from the Alexandria database"}, "values": {"sites": {"Ca1": {"Vzz_1e21_V_per_m2": -1.69, "asymmetry": 0.02, "isotope": "43Ca", "quadrupole_coupling_size_MHz": 1.67, "highest_NQR_line_MHz": 0.358}, "Ca2": {"Vzz_1e21_V_per_m2": -1.69, "asymmetry": 0.76, "isotope": "43Ca", "quadrupole_coupling_size_MHz": 1.67, "highest_NQR_line_MHz": 0.335}, "Ca3": {"Vzz_1e21_V_per_m2": -2.17, "asymmetry": 0.28, "isotope": "43Ca", "quadrupole_coupling_size_MHz": 2.14, "highest_NQR_line_MHz": 0.454}, "Ag1": {"Vzz_1e21_V_per_m2": 5.78, "asymmetry": 0.72}, "Ag2": {"Vzz_1e21_V_per_m2": 2.11, "asymmetry": 0.49}, "Ag3": {"Vzz_1e21_V_per_m2": 10.7, "asymmetry": 0.51}, "Ag4": {"Vzz_1e21_V_per_m2": 10.1, "asymmetry": 0.86}, "Zn": {"Vzz_1e21_V_per_m2": 1.35, "asymmetry": 0.54, "Vzz_axis": "along a", "isotope": "67Zn", "quadrupole_coupling_size_MHz": 3.99, "highest_NQR_line_MHz": 1.14}}}, "ground_state": {"method": "r²SCAN", "program": "dft", "energy_above_hull_meV_per_atom": 79, "magnetic_order": "none"}, "notes_on_the_results": {"notes": ["At Ca1, Ca2, Ca3, Ag1, Ag2, Ag3 and Ag4, a coarser mesh of k-points may change the gradient by up to a quarter, or by 0.04 × 10²¹ V/m² where it is small.", "Where the asymmetry is near 1, Vzz's sign and axis say little."]}, "run_times": {"this_property": ["r²SCAN single point with electric field gradients, 2 runs (19 atoms): 18 s (240 k-points) and 41 s (480 k-points) on 16 vCPUs (AMD EPYC)."]}}